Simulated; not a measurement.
{"formula": "GaPOSe3", "space_group": "P1", "property": "infrared spectrum", "method": {"name": "r²SCAN, from the harmonic vibrations at Γ and the Born charges", "program": "dft", "known_error": "In our tests of r²SCAN on 200 measured infrared and Raman lines of 41 crystals, half of the frequencies were within 1.6% and nine in ten within 7%, soft ones worst, but no intensity was compared with a measurement."}, "notes": ["By symmetry, the optical modes are 15A, seen in both Raman and infrared spectra.", "Only a few kinds of bond are examined in naming a mode's motion, so it may also stretch others.", "The lines are at their harmonic, transverse frequencies. Stability away from Γ wasn't calculated. Intensities are areas, averaged over directions and for a mole of the formula as it's written. A relative one has the largest as 100. Only the main shares of the kinetic energy are given.", "The remaining notes are on the crystal's structure and ground state.", "The gap in r²SCAN is typically 20 to 30% too narrow, by our tests."], "structure": {"cell": {"a": 5.493, "b": 6.012, "c": 5.871, "alpha": 120.26, "beta": 114.47, "gamma": 91.11}, "sites": [["Ga", "1a", 0, 0, 0], ["P", "1a", 0.7765, 0.2342, 0.4752], ["O", "1a", 0.8692, 0.0199, 0.2645], ["Se", "1a", 0.1396, 0.6033, 0.7884], ["Se", "1a", 0.4217, 0.3521, 0.2522], ["Se", "1a", 0.6294, 0.1032, 0.6981]], "relaxed_in": "r²SCAN", "starting_structure": "a calculated one from the Open Quantum Materials Database"}, "values": {"infrared_active_lines": 15, "strongest_line_cm-1": 962, "its_intensity_km_per_mol": 1301, "total_intensity_km_per_mol": 3070, "highest_polar_longitudinal_frequency_cm-1": 1014, "lines": [{"frequency_cm-1": 54, "symmetry": "A", "relative_intensity": 0, "raman_active": true, "kinetic_energy": "Se 90%"}, {"frequency_cm-1": 87, "symmetry": "A", "relative_intensity": 0, "raman_active": true, "kinetic_energy": "Se 89%"}, {"frequency_cm-1": 102, "symmetry": "A", "relative_intensity": 2, "raman_active": true, "kinetic_energy": "Se 70%, Ga 24%"}, {"frequency_cm-1": 142, "symmetry": "A", "relative_intensity": 3, "raman_active": true, "kinetic_energy": "Se 56%, Ga 30%"}, {"frequency_cm-1": 154, "symmetry": "A", "relative_intensity": 0, "raman_active": true, "kinetic_energy": "Se 58%, Ga 30%"}, {"frequency_cm-1": 176, "symmetry": "A", "relative_intensity": 0, "raman_active": true, "kinetic_energy": "Se 93%"}, {"frequency_cm-1": 213, "symmetry": "A", "relative_intensity": 5, "raman_active": true, "kinetic_energy": "Se 55%, Ga 30%"}, {"frequency_cm-1": 237, "symmetry": "A", "relative_intensity": 14, "raman_active": true, "kinetic_energy": "Se 39%, Ga 38%, O 23%"}, {"frequency_cm-1": 245, "symmetry": "A", "relative_intensity": 5, "raman_active": true, "kinetic_energy": "Se 45%, Ga 33%, O 22%"}, {"frequency_cm-1": 278, "symmetry": "A", "relative_intensity": 13, "raman_active": true, "kinetic_energy": "Se 41%, O 31%, Ga 26%"}, {"frequency_cm-1": 306, "symmetry": "A", "relative_intensity": 1, "raman_active": true, "kinetic_energy": "O 40%, Se 32%, P 27%", "motion": "shifts PO groups"}, {"frequency_cm-1": 415, "symmetry": "A", "relative_intensity": 16, "raman_active": true, "kinetic_energy": "P 62%, O 19%", "motion": "shifts PO groups"}, {"frequency_cm-1": 443, "symmetry": "A", "relative_intensity": 34, "raman_active": true, "kinetic_energy": "P 76%"}, {"frequency_cm-1": 461, "symmetry": "A", "relative_intensity": 40, "raman_active": true, "kinetic_energy": "P 49%, O 41%", "motion": "turns PO groups"}, {"frequency_cm-1": 962, "symmetry": "A", "relative_intensity": 100, "raman_active": true, "kinetic_energy": "O 68%, P 32%", "motion": "stretches P–O"}]}, "ground_state": {"method": "r²SCAN", "program": "dft", "energy_above_hull_meV_per_atom": 96, "magnetic_order": "none"}, "notes_on_the_results": {"notes": ["The Born charges, as means over directions and each element's atoms, are 2.91 for Ga, 3.11 for P, −2.46 for O and −1.18 for Se. A line's dipole needn't follow from the mean Born charges, since their principal values run from 2.44 to 3.58 for P, from −4.36 to −1.43 for O and from −2.21 to −0.12 for Se."]}, "run_times": {"this_property": ["r²SCAN DFPT Γ-point phonons, permittivity and Born charges with their ground state (6 atoms, 5×5×5 k-mesh, further k-points of its own for the field's response): 51 s on 16 vCPUs (Intel Xeon)."]}}